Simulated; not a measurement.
{"formula": "Ba2CuAsP", "space_group": "Cmc2_1", "property": "relaxed structure and formation energy", "method": {"name": "r²SCAN+rVV10", "program": "dft"}, "notes": ["The hull is built from a list of measured and predicted phases of these elements, in the same method. Most of those were relaxed by a learned potential and then loosely by DFT, which in a few left the potential's cell as it was.", "In our tests the cohesive energies of 22 transition metals missed by 0.4 eV per atom on average, and a compound carries its elements' errors in proportion.", "The states at the Fermi level are averaged over about 0.1 eV.", "A label such as Ba1 counts that element's sites, in the structure's order.", "The formation energy is relative to bcc Ba, fcc Cu, grey As and black P (measured enthalpies usually start from red P or else from white P, which lies higher).", "Our list of phases has no other structure of this formula, so none was compared."], "caution": "Some of these results are doubtful; see the notes after them.", "structure": {"cell": {"a": 4.093, "b": 17.841, "c": 7.988}, "sites": [["Ba", "4a", 0, 0.0204, 0], ["Ba", "4a", 0, 0.2503, 0.3946], ["Cu", "4a", 0, 0.3754, 0.0807], ["As", "4a", 0, 0.3939, 0.7845], ["P", "4a", 0, 0.1397, 0.7054]], "relaxed_in": "r²SCAN+rVV10", "before_relaxation": {"source": "a calculated one from the Open Quantum Materials Database", "space_group": "Cmc2_1", "cell": {"a": 4.22, "b": 17.916, "c": 8.12}, "sites": [["Ba", "4a", 0, 0.0271, 0], ["Ba", "4a", 0, 0.2292, 0.3499], ["Cu", "4a", 0, 0.3783, 0.0932], ["As", "4a", 0, 0.4124, 0.8015], ["P", "4a", 0, 0.1474, 0.7017]]}}, "values": {"formation_energy_eV_per_atom": -0.948, "energy_above_hull_meV_per_atom": 112, "cohesive_energy_eV_per_atom": 3.99, "band_gap_eV": 0.0, "states_at_fermi_level_per_eV_per_atom": 0.52, "unenhanced_sommerfeld_coefficient_mJ_per_K2_per_mol_of_atoms": 1.23, "density_g_per_cm3": 5.06, "volume_Å3_per_atom": 29.16, "magnetic_order": "none", "dimensions_of_bonding": 3, "is_polar": true, "nearest_neighbours_Å": {"Cu–P": 2.29, "Cu–As": 2.39, "Ba–P": 3.17}, "neighbours": {"Ba1": "2 P at 3.17 and 3.29 Å, 2 Cu at 3.36 Å and 4 As (2 at 3.42 and 2 at 3.50 Å) [BaP₂As₄ octahedron, angles 72 to 105°]", "Ba2": "3 P (1 at 3.17 and 2 at 3.21 Å), 3 Cu (1 at 3.36 and 2 at 3.38 Å) and 3 As (2 at 3.40 and 1 at 4.03 Å) [distorted BaP₃As₃ trigonal prism]", "Cu": "2 P at 2.29 Å and 1 As at 2.39 Å [CuP₂As trigonal plane]", "As": "1 Cu at 2.39 Å and 7 Ba (6 at 3.40 to 3.50 and 1 at 4.03 Å)", "P": "2 Cu at 2.29 Å (126° apart) and 5 Ba (2 at 3.17, 2 at 3.21 and 1 at 3.29 Å)"}, "lowest_mixture_of_other_formulas": [{"formula": "BaCuAs", "space_group": "P6_3/mmc", "share_of_atoms": 0.3, "formation_energy_eV_per_atom": -0.912, "structure_is_from": "the Materials Project"}, {"formula": "BaCuP", "space_group": "P6_3/mmc", "share_of_atoms": 0.3, "formation_energy_eV_per_atom": -0.897, "structure_is_from": "the Materials Project"}, {"formula": "Ba5As4", "space_group": "Cmce", "share_of_atoms": 0.225, "formation_energy_eV_per_atom": -1.375, "structure_is_by_analogy": true}, {"formula": "Ba3P4", "space_group": "Fdd2", "share_of_atoms": 0.175, "formation_energy_eV_per_atom": -1.186, "structure_is_from": "the Materials Project"}], "energy_above_that_mixture_meV_per_atom": 112}, "notes_on_the_results": {"notes": ["DFT reaches this structure both by itself and after a learned potential has taken the relaxation's first steps. No distortion of lower symmetry was looked for, except any that an order of spins or orbitals brings, so the crystal may be unstable against one.", "The crystal's relaxation moved far from the starting structure.", "Through its 4 As and 2 P, Ba1 shares faces with 3 Ba, edges with 5 Ba and 2 Cu, and corners with 13 Ba (Ba–As/P–Ba 113 to 176°) and 4 Cu. Through its 3 As and 3 P, Ba2 shares a face with 1 Ba, edges with 9 Ba and 3 Cu, and corners with 9 Ba (Ba–P/As–Ba 135 to 176°) and 3 Cu. Through its 1 As and 2 P, Cu shares edges with 5 Ba, and corners with 7 Ba and 2 Cu (Cu–P–Cu 126°).", "No lower state came from starting with parallel or opposed spins."], "on_the_method": {"known_error": "On compounds with a large volume per atom in our tests, it missed measured formation enthalpies by 0.06 eV per atom and volumes by 1.7% on average. Its competing phases and elements may have used any of our builds. Put on one zero, their energies agreed within 0.13 meV per atom in nine of ten, but about one magnetic run in fifty ended in another state."}}, "run_times": {"relaxation_and_ground_state": ["The learned potential PET-MAD, first guess at the structure, which DFT may not use (10 atoms): 9 s on 4 vCPUs (AMD EPYC).", "r²SCAN+rVV10 single point, 3 runs (10 atoms): from 20 s (144 k-points, light settings) to 33 s (40 k-points, spin-polarised) on 4 vCPUs (Intel Xeon), summing to 83 s.", "r²SCAN+rVV10 single point, 8 runs: from 12 s (10 atoms, 144 k-points, spin-polarised, light settings) to 39 s (20 atoms, 72 k-points, spin-polarised, light settings) on 16 vCPUs (Intel Xeon), summing to 3.3 min.", "r²SCAN+rVV10 relaxation, 2 runs (10 atoms): 15 s (60 k-points, 7 steps) and 28 s (160 k-points, 8 steps) on 16 vCPUs (Intel Xeon).", "r²SCAN+rVV10 single point with band energies (10 atoms, 200 k-points, bands at 152 k-points): 25 s on 16 vCPUs (Intel Xeon).", "Together these used 77 vCPU-minutes."]}}